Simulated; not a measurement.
{"formula": "Cs4KF5", "space_group": "I4/m", "property": "orbital make-up of the electronic states", "method": {"name": "r²SCAN, with Löwdin's projections of the states", "program": "our DFT code", "known_error": "In our tests on 61 crystals, our DFT code and VASP agreed within 0.05 eV on a centre and 1 point on a share nine times in ten, but another choice of orbitals often changes a share by 10 to 60% of itself, and typically moves a centre by 0.1 eV, or by 0.3 for an early metal's d and 0.7 for a metal's p."}, "notes": ["Our DFT code projects the states on free atoms' orbitals, made orthogonal by Löwdin's method, and our own script averages over energy, so counts and shares are approximate.", "A shell's centre is the mean energy of the middle 80% of its filled states, over all its element's atoms, and its marks are the means around their 10% and 90% points. Its count includes its share of the bonds, so a formally empty shell has one too.", "What a shell has below the lowest energy that is counted, as in the 2s bands of N, O and F, is left out, so its count can be short.", "Energies are from the valence-band top, and states are counted down to −12 eV, or −17 for Cs 5p and K 3p. A shell may have gaps between its marks, so its centre is a mean and needn't be a level. Weight in a distant band can pull a mark far out, and the centre too.", "The shares of the highest filled and the lowest empty state are means over any states that are degenerate with them. Those within 0.3 eV can differ, since a flatter band nearby can outweigh that state.", "The empty d shell of Cs isn't projected on, so the other atoms' shares take in part of that weight.", "These states are calculated without spin–orbit coupling, which would split Cs 5p.", "The remaining notes are on the crystal's structure and ground state.", "The gap of a halide in r²SCAN is typically 25 to 35% too narrow, by our tests."], "caution": "Some of these results are doubtful; see the notes after them.", "values": {"filled_shells": {"Cs 5p": {"electrons_per_atom": 5.9, "centre_eV": -5.39, "lower_mark_eV": -5.9, "upper_mark_eV": -4.6}, "K 3p": {"electrons_per_atom": 6.0, "centre_eV": -10.43, "lower_mark_eV": -10.5, "upper_mark_eV": -10.4}, "F 2p": {"electrons_per_atom": 5.8, "centre_eV": -0.51, "lower_mark_eV": -0.9, "upper_mark_eV": -0.2}}, "shares_within_0.3_eV_of_the_valence_band_top_percent": {"F 2p": 92, "the rest": 8}, "shares_within_0.3_eV_of_the_conduction_band_bottom_percent": {"F 2p": 1, "the rest": 99}, "shares_of_the_highest_filled_state_percent": {"F 2p": 91, "the rest": 9}, "shares_of_the_lowest_empty_state_percent": {"the rest": 100}}, "structure": {"cell": {"a": 9.293, "c": 5.904}, "sites": [["Cs", "8h", 0.2015, 0.4024, 0], ["K", "2a", 0, 0, 0], ["F", "2b", 0, 0, 0.5], ["F", "8h", 0.0926, 0.7237, 0]], "relaxed_in": "r²SCAN", "starting_structure": "a calculated one from the Alexandria database"}, "ground_state": {"method": "r²SCAN", "program": "our DFT code", "energy_above_hull_meV_per_atom": 17, "magnetic_order": "none"}, "notes_on_the_results": {"notes": ["The highest energy at which Cs 5p holds most of the states is −4.88 eV, and the next band begins 3.95 eV above that. The highest energy at which K 3p holds most of the states is −10.38 eV, and the next band begins 4.20 eV above that.", "The rest of the states lies in shells that aren't named, such as most elements' outer s, or in no orbital, as between the atoms. At the conduction-band bottom it is so large that the named shells are a poor description. Most metals' empty p shells aren't projected on, so their neighbours' counts and shares take in part of that weight."]}, "run_times": {"this_property": ["Our DFT code, r²SCAN single point with density of states (10 atoms, 5×5×5 k-mesh, 11×11×11 k-mesh for the density of states): 19 s on 16 vCPUs (Intel Xeon)."]}}